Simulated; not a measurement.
{"formula": "Eu2MnSi2O7", "space_group": "P-42_1m", "property": "magnetic ordering temperature, exchange couplings and magnons", "method": {"name": "r²SCAN+U (U = 5.4 eV on Eu and 1.7 eV on Mn) linear response, with a classical Monte Carlo", "program": "The DFT code and UppASD 6.0.2", "known_error": "It gave 0.5 to 2.9 times the measured one, and came within a quarter for none."}, "notes": ["The spins are turned slightly, with all the electrons free to relax, and the energy is mapped on E = −Σ J e·e over pairs of unit vectors, so a positive J favours parallel spins.", "In a ferrimagnet the Curie–Weiss temperature describes only the susceptibility far above the transition, and says little about the transition itself.", "The Curie–Weiss temperature is much rougher than an ordering temperature, and can have the wrong sign where couplings compete.", "A coupling's neighbours are the number of such pairs that an atom of its first site has, on average.", "With a U the couplings and magnons may still be too strong. Classical spins order too low, which can hide that in the temperature.", "The remaining notes are on the crystal's structure and ground state.", "r²SCAN can make the volume of a compound of divalent Eu 5% too small.", "r²SCAN puts europium's filled 4f states too high, so the real gap may be much wider than r²SCAN's.", "r²SCAN+U can choose the wrong magnetic order, or give one to a crystal that really has none."], "caution": "The crystal's structure or ground state is in some doubt; see the notes after the results.", "values": {"curie_temperature_K": 7.7, "mean_field_temperature_K": 12, "curie_weiss_temperature_K": -10, "model_keeps_the_order": true, "magnon_bandwidth_meV": 2.0, "spin_wave_stiffness_meV_Å2": 3.6, "exchange_stiffness_pJ_per_m": 0.08, "mean_spins_with_what_they_induce_μB": {"Eu": 7.0, "Mn": 4.99}, "chief_couplings": [{"pair": "Eu–Eu", "distance_Å": 3.81, "neighbours": 1, "spins": "parallel", "J_meV": 0.5}, {"pair": "Eu–Eu", "distance_Å": 4.29, "neighbours": 4, "spins": "parallel", "J_meV": 0.02}, {"pair": "Eu–Mn", "distance_Å": 3.95, "neighbours": 2, "spins": "opposed", "J_meV": -0.65}, {"pair": "Eu–Mn", "distance_Å": 4.0, "neighbours": 2, "spins": "opposed", "J_meV": -0.64}, {"pair": "Eu–Mn", "distance_Å": 6.13, "neighbours": 2, "spins": "opposed", "J_meV": 0.04}, {"pair": "Mn–Mn", "distance_Å": 5.75, "neighbours": 4, "spins": "parallel", "J_meV": -0.45}]}, "structure": {"cell": {"a": 8.128, "c": 5.141}, "sites": [["Eu", "4e", 0.1656, 0.6656, 0.4934], ["Mn", "2a", 0, 0, 0], ["Si", "4e", 0.3628, 0.8628, 0.0611], ["O", "2c", 0, 0.5, 0.8363], ["O", "4e", 0.3589, 0.8589, 0.7495], ["O", "8f", 0.0784, 0.1958, 0.79]], "relaxed_in": "r²SCAN+U (U = 1.7 eV on Mn)", "starting_structure": "a measured one from the Crystallography Open Database"}, "ground_state": {"method": "r²SCAN+U", "program": "dft", "energy_above_hull_meV_per_atom": 0, "magnetic_order": "ferrimagnetic"}, "notes_on_the_results": {"notes": ["Europium's couplings are weak, so they can be sensitive to the PAW data, to the U, and to the orbitals on which that acts, which here are orthogonalised pseudo-atomic ones.", "In this calculation it is an insulator.", "All of one atom's couplings add up to: Eu +3.14, Mn +3.14 meV. In such a sum each counts as positive where it favours this order. The model fades them out between 7 and 14 Å, and each sum is of the faded ones, though the chief couplings are given whole. In the model, parallel spins lie 3.3 meV per spin above this order, with the structure held.", "In the model this order is stable against every small turn, so no spiral, canting or other order lies lower.", "The magnons are from linear spin-wave theory without anisotropy. Their stiffness is the geometric mean of three principal values that run from 2.5 to 7.4 meV Å².", "The response is on a k-mesh of 54 points, with a smearing of 0.05 eV.", "With the same couplings, quantum spins that all had one S would have mean-field and Curie–Weiss temperatures (S + 1)/S times as large as these classical ones. But the model's moments differ in size, and if the real spins do too, no such factor holds.", "The remaining notes are on the crystal's structure and ground state.", "The lowest calculated mixture of competing phases rests on the fitted energy of Mn, with which that metal's compounds are usually off by 0.1 eV for each of its atoms, and seldom by over 0.3. Alloys and other metal-rich compounds of Mn are left out in r²SCAN+U, and one of them might lower the mixture.", "Going by its formulas, the lowest mixture of competing phases holds more trivalent Eu than the crystal does. r²SCAN binds that ion too weakly, and so puts the crystal too low against that mixture."]}, "run_times": {"this_property": ["r²SCAN+U single point (24 atoms, 48 k-points, spin-polarised, light settings): 32 s on 4 vCPUs (AMD EPYC).", "r²SCAN+U single point with exchange couplings (24 atoms, 54 k-points, spin-polarised): 3.0 min on 16 vCPUs (Intel Xeon).", "UppASD, classical Heisenberg Monte Carlo temperature scan with the model's ground state and spin waves (6 spins and 636 couplings per cell, supercells of some thousands of spins): 3.5 min on 2 vCPUs (Intel Xeon).", "Together these used 58 vCPU-minutes."]}}